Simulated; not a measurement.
{"formula": "Tl3ThF7", "space_group": "Cm", "property": "electric field gradients and quadrupole couplings", "method": {"name": "r²SCAN", "program": "dft", "known_error": "In our tests on 74 crystals, 83 quadrupole couplings of various elements lay typically 10% from the measured ones, and within 25% four times in five, though small ones can be far off."}, "notes": ["The gradients are for atoms at rest. Vzz is the tensor's principal value of largest size. A coupling is the size of eQVzz/h, for the isotope's tabulated quadrupole moment Q (Stone, IAEA, INDC(NDS)-0833, 2021). A site's number counts its element's sites in the structure's order.", "Spin–orbit coupling is left out, which can move the gradients at and beside Tl and Th. In our tests it moved some heavy elements' by next to nothing, and Bi's in Bi₂Se₃ by over half.", "We haven't compared a gradient at Tl1, Tl2 and Th with measurement, so the known error doesn't cover it.", "The remaining notes are on the crystal's structure and ground state.", "Without spin–orbit coupling, the gap in r²SCAN of a halide of Tl or Pb is typically about 10% too narrow.", "With spin–orbit coupling a gap in r²SCAN is usually too narrow, so it needn't be nearer the real one than the gap without."], "caution": "Some of these results are doubtful; see the notes after them.", "values": {"sites": {"Tl1": {"Vzz_1e21_V_per_m2": -6.69, "asymmetry": 0.27}, "Tl2": {"Vzz_1e21_V_per_m2": -4.69, "asymmetry": 0.13}, "Th": {"Vzz_1e21_V_per_m2": 5.6, "asymmetry": 0.48, "Vzz_axis": "at 76° to its shortest bond (to F)", "isotope": "229Th", "quadrupole_coupling_size_MHz": 421, "highest_NQR_line_MHz": 121}, "F1": {"Vzz_1e21_V_per_m2": 2.14, "asymmetry": 0.81}, "F2": {"Vzz_1e21_V_per_m2": 1.34, "asymmetry": 0.46}, "F3": {"Vzz_1e21_V_per_m2": 1.2, "asymmetry": 0.35}, "F4": {"Vzz_1e21_V_per_m2": -1.33, "asymmetry": 0.91}, "F5": {"Vzz_1e21_V_per_m2": -1.45, "asymmetry": 0.65}}}, "structure": {"cell": {"a": 8.57, "b": 8.52, "c": 7.136, "beta": 118.4}, "sites": [["Tl", "2a", 0, 0, 0], ["Tl", "4b", 0.0118, 0.2481, 0.477], ["Th", "2a", 0.4615, 0, 0.9438], ["F", "2a", 0.1521, 0, 0.7701], ["F", "2a", 0.3756, 0, 0.203], ["F", "2a", 0.607, 0, 0.7436], ["F", "4b", 0.1536, 0.3219, 0.1682], ["F", "4b", 0.3746, 0.2308, 0.7496]], "relaxed_in": "r²SCAN", "starting_structure": "a calculated one from the Alexandria database"}, "ground_state": {"method": "r²SCAN", "program": "dft", "energy_above_hull_meV_per_atom": 40, "magnetic_order": "none"}, "notes_on_the_results": {"notes": ["Where the asymmetry is near 1, Vzz's sign and axis say little.", "The remaining notes are on the crystal's structure and ground state.", "The crystal lies 40 meV per atom above another structure of this formula, one from the Materials Project in space group Cmcm."]}, "run_times": {"this_property": ["r²SCAN single point with electric field gradients (11 atoms, 175 k-points): 50 s on 4 vCPUs (Intel Xeon)."]}}